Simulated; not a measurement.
{"formula": "Cu(O2)F", "space_group": "C222_1", "property": "orbital make-up of the electronic states", "method": {"name": "r²SCAN+rVV10, with Löwdin's projections of the states", "program": "our DFT code", "known_error": "In our tests on 61 crystals, our DFT code and VASP agreed within 0.05 eV on a centre and 1 point on a share nine times in ten, but another choice of orbitals often changes a share by 10 to 60% of itself, and typically moves a centre by 0.1 eV, or by 0.3 for an early metal's d and 0.7 for a metal's p."}, "notes": ["Our DFT code projects the states on free atoms' orbitals, made orthogonal by Löwdin's method, and our own script averages over energy, so counts and shares are approximate.", "A shell's centre is the mean energy of the middle 80% of its filled states, over all its element's atoms, and its marks are the means around their 10% and 90% points. Its count includes its share of the bonds, so a formally empty shell has one too.", "What a shell has below the lowest energy that is counted, as in the 2s bands of N, O and F, is left out, so its count can be short.", "Energies are from the Fermi level, and states are counted down to −12 eV. A shell may have gaps between its marks, so its centre is a mean and needn't be a level. Weight in a distant band can pull a mark far out, and the centre too.", "Densities of states are of both spins, and are converged to about 5%, except beside narrow peaks and in dips. Those at the Fermi level are averaged over about 0.1 eV, so beside a steep edge they take in its tail.", "The rest of the states lies in shells that aren't named, such as most elements' outer s, or in no orbital, as between the atoms. Most metals' empty p shells aren't projected on, so their neighbours' counts and shares take in part of that weight.", "The remaining notes are on the crystal's structure and ground state.", "r²SCAN+rVV10 puts Cu's and Ag's filled d levels too high, so such a compound's gap is typically 0.8 to 1.5 eV too narrow, and can close."], "caution": "The crystal's structure or ground state is in some doubt; see the notes after the results.", "values": {"filled_shells": {"Cu 3d": {"electrons_per_atom": 9.2, "centre_eV": -2.55, "lower_mark_eV": -5.3, "upper_mark_eV": -1.2}, "O 2p": {"electrons_per_atom": 4.1, "centre_eV": -5.44, "lower_mark_eV": -8.5, "upper_mark_eV": -1.0}, "F 2p": {"electrons_per_atom": 5.7, "centre_eV": -4.5, "lower_mark_eV": -6.6, "upper_mark_eV": -2.1}}, "states_at_the_fermi_level_per_eV_per_atom": 0.12, "mean_states_per_eV_per_atom_in_ranges_from_the_fermi_level": {"−1.5 to 0 eV": 0.52, "−0.3 to 0 eV": 0.15, "0 to 0.3 eV": 0.13, "0 to 1.5 eV": 0.33}, "shares_at_the_fermi_level_percent": {"O 2p": 59, "Cu 3d": 33, "F 2p": 4, "the rest": 4}, "states_at_the_fermi_level_per_eV_per_atom_of_its_element": {"Cu 3d": 0.16, "O 2p": 0.14, "F 2p": 0.02}}, "structure": {"cell": {"a": 5.737, "b": 6.263, "c": 4.546}, "sites": [["Cu", "4b", 0, 0.2145, 0.25], ["O", "8c", 0.1361, 0.3974, 0.9781], ["F", "4a", 0.1224, 0, 0]], "relaxed_in": "r²SCAN+rVV10", "starting_structure": "a calculated one from the Open Quantum Materials Database"}, "ground_state": {"method": "r²SCAN+rVV10", "program": "our DFT code", "energy_above_hull_meV_per_atom": 129, "magnetic_order": "none"}, "notes_on_the_results": {"notes": ["Within 1.5 eV of the Fermi level the density of states, per eV and atom and averaged over about 0.1 eV, is highest (1.18) at the lower end of that range. Within 1.5 eV of the Fermi level it is lowest (0.003) at the upper end of that range.", "The remaining notes are on the crystal's structure and ground state.", "The crystal's relaxation began in space group P2_1 with 8 atoms in the primitive cell, and ended within 0.03 Å of the higher symmetry of space group C222_1.", "The crystal's strongest bonds, judged by their lengths, formed layers before its relaxation, and now form a three-dimensional network.", "Another structure of this formula, one from the Materials Project in space group Pmn2_1, lies 8 meV per atom below the crystal."]}, "run_times": {"this_property": ["Our DFT code, r²SCAN+rVV10 single point with density of states (8 atoms, 648 k-points, 3,840-point k-mesh for the density of states): 23 s on 16 vCPUs (AMD EPYC)."]}}